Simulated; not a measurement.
{"material": "amorphous SiO₂/largely crystalline HfO₂ with an oxide layer of 50% Ba and 50% In", "family": "dipole layers between amorphous silica and largely crystalline hafnia", "design": {"dopant": "In", "codopant": "Ba", "share": 50}, "added_cations_1e14_per_cm2": {"Ba": 3.63, "In": 3.63}, "method": "Learned potentials made this structure. NEP89 quenched the two films, and PET-MAD relaxed them, and then, with every mass set to 25 u, melted the middle of the stack at 5000 K, held it at 3200 K for 4.5 ps, cooled it to 1400 K in 9 ps and then to 100 K, and relaxed it. r²SCAN at 500 eV (PAW, Γ point, dipole correction) then relaxed it for up to 12 steps, towards 0.12 eV/Å. Atoms tagged 0 stayed where the potentials put them, and those tagged 2 moved as one body. The undoped stacks' and crystalline oxides' values were calculated beforehand in the DFT code, with the same PAW files. A threshold shift is the vacuum step of a blank, which is the same stack with a layer of HfO₂, less this stack's.", "check_against_measurements": "This method missed its check: for six elements, differences between mean shifts were 0.32 V off, where 0.25 was allowed and predicting no change gives 0.44. That supports a large change's direction, and not its size. The other quantities are unchecked. No measured shift was compared for Ba. No measured shift was compared for In.", "limits": "There is no silicon channel, gate metal or fixed charge, and the layer was put at the interface by hand. The potentials have no explicit long-range electrostatics. PET-MAD's energies favour large dipoles more than r²SCAN's do, so it probably exaggerates differences between layers. The slab's free faces can set its gap. The melt's height is fixed by an assumed volume for each oxide, which the added thickness mostly repeats.", "note": "This is one small glass. Its step scatters from glass to glass by 0.6 to 1.2 V, depending on the layer, so only the mean of many is a prediction. A state's shares are as the DFT code divides it among the atoms, and another division would give other shares.", "zero_of_the_shifts": "The blank only adds HfO₂ to HfO₂, which should shift nothing, yet its vacuum step lies 0.26 ± 0.05 V from that of the stack with no layer, for an unknown cause. So the zero of these shifts is unsure by about that much, and those from the blank were mostly more negative than the measured ones.", "threshold_shift_of_all_cells_V": {"mean": -0.942, "standard_error": 0.076, "cells": 127, "mean_from_the_stack_with_no_layer": -0.672}, "r2SCAN": {"vacuum_step_hafnia_less_silica_eV": 0.124, "slab_gap_eV": 2.672, "highest_filled_state_shares": {"O": 0.95, "Si": 0.0, "Hf": 0.05, "In": 0.0, "Ba": 0.0}, "lowest_empty_state_shares": {"O": 0.54, "Si": 0.06, "Hf": 0.01, "In": 0.37, "Ba": 0.03}, "threshold_shift_V": -1.475, "largest_force_left_eV_per_angstrom": 0.091, "dopants": {"Ba": {"effective_coordination_number": 4.93, "oxygen_bond_angstrom": 2.677, "share_of_its_oxygens_on_Si": 0.71, "share_of_its_oxygens_on_Hf": 0.38}, "In": {"effective_coordination_number": 4.18, "oxygen_bond_angstrom": 2.096, "share_of_its_oxygens_on_Si": 0.5, "share_of_its_oxygens_on_Hf": 0.44}}, "Si_O_Si_bridges": 41, "oxygens_on_one_Si": 14, "O_O_bonds": 0}, "structure_from_the_learned_potentials": {"cell_angstrom": [10.5, 10.5, 29.0], "elements": "O O O O Si O O Si O Si O Si O O O O O Si Si O O Si Si Si O Si O O O Si O O O Si Si O O O Si O Si O O Si O Si O O Si O O O O O Si O O O O O O Si O Si Si O O O Si O O Si O O Hf O O O O O Hf O Hf Hf O O O Hf Hf O Hf Hf O O Hf Hf O O O O O O O O O Hf O O Hf Hf O O O O O O O Hf O O O Hf Hf Hf O Hf Hf O O O Hf O O O Hf O O O Hf O Hf O Hf O O O O O O In Ba O Ba O O Ba O In In In O Ba", "tags": "111010101100111010101010011111110101000001110000000000011001110011110001112212122212112122222111111122121221212212112121112111222212211221112122111111111111111111", "positions_angstrom": [[3.517, 5.289, 11.701], [7.671, 8.172, 9.703], [2.106, 0.254, 13.023], [5.884, 2.443, 5.436], [1.384, 9.549, 13.831], [0.564, 1.267, 5.351], [10.424, 2.262, 11.933], [8.22, 1.629, 8.236], [8.947, 5.998, 9.12], [4.263, 5.103, 10.332], [4.979, 0.571, 7.201], [3.121, 4.092, 7.618], [7.461, 6.53, 11.816], [0.577, 8.608, 9.985], [1.995, 3.615, 13.797], [8.508, 2.124, 5.196], [9.179, 8.624, 11.817], [9.2, 8.319, 5.813], [1.507, 7.822, 8.894], [8.0, 7.351, 5.207], [5.505, 0.989, 9.79], [5.835, 0.018, 8.454], [7.707, 8.004, 11.373], [1.862, 1.843, 8.713], [3.276, 1.653, 5.567], [4.464, 7.674, 8.996], [8.593, 2.072, 9.767], [3.325, 4.899, 8.999], [10.492, 6.396, 11.315], [0.782, 3.631, 14.915], [10.393, 4.059, 10.034], [1.046, 6.262, 8.957], [7.012, 6.582, 7.484], [10.332, 5.648, 9.852], [3.934, 6.487, 6.105], [2.993, 8.123, 9.576], [9.583, 1.3, 7.432], [5.411, 6.386, 5.411], [4.66, 1.943, 6.385], [0.157, 7.94, 5.164], [6.974, 6.236, 5.883], [1.197, 8.362, 12.636], [3.092, 1.967, 9.749], [10.044, 2.509, 10.398], [1.915, 0.639, 7.621], [9.534, 1.0, 5.829], [1.792, 3.168, 7.75], [2.84, 7.321, 5.246], [8.152, 7.243, 8.444], [7.395, 0.229, 8.048], [2.162, 9.77, 5.36], [4.149, 7.168, 7.547], [7.429, 4.682, 5.564], [3.195, 5.057, 6.33], [1.643, 8.293, 5.743], [6.7, 9.019, 12.27], [5.08, 6.532, 9.953], [9.048, 9.944, 5.562], [7.467, 2.858, 7.478], [9.779, 3.283, 14.354], [5.157, 3.685, 10.301], [6.905, 9.563, 13.886], [4.41, 3.12, 7.475], [1.981, 0.748, 5.976], [4.575, 2.186, 10.445], [0.604, 1.564, 9.624], [5.328, 9.058, 8.943], [4.145, 1.832, 11.984], [7.337, 3.072, 5.87], [9.196, 7.953, 7.416], [1.437, 8.235, 7.34], [0.122, 8.034, 11.452], [5.901, 4.888, 14.818], [0.446, 8.474, 20.158], [2.176, 0.449, 23.408], [0.423, 6.848, 23.833], [9.146, 2.122, 18.88], [2.179, 9.696, 21.824], [6.169, 0.864, 18.919], [5.677, 9.703, 21.821], [9.175, 0.45, 23.406], [5.676, 7.176, 22.022], [7.88, 1.036, 17.873], [5.676, 0.453, 23.405], [5.819, 6.094, 18.421], [9.723, 0.75, 16.659], [5.676, 1.926, 22.015], [4.157, 1.798, 18.421], [7.427, 8.29, 22.304], [7.427, 4.408, 23.778], [5.676, 5.702, 23.409], [0.428, 3.035, 22.306], [3.927, 4.407, 23.781], [0.529, 3.45, 20.224], [0.491, 2.058, 17.796], [2.157, 9.584, 19.592], [2.693, 8.716, 17.808], [1.939, 5.901, 18.253], [5.288, 8.814, 17.841], [0.746, 5.207, 15.414], [0.426, 4.405, 23.778], [9.177, 7.171, 22.012], [8.291, 9.536, 18.008], [7.429, 6.85, 23.831], [7.411, 1.856, 16.169], [7.427, 3.04, 22.304], [2.176, 7.168, 22.018], [7.337, 8.425, 20.18], [3.925, 8.288, 22.308], [9.219, 4.114, 19.65], [7.426, 9.658, 23.779], [0.425, 9.655, 23.775], [7.352, 3.63, 20.134], [2.176, 1.918, 22.017], [3.837, 0.273, 19.705], [3.95, 8.283, 20.114], [3.924, 6.848, 23.836], [5.558, 4.458, 19.611], [9.177, 1.922, 22.017], [10.246, 4.058, 17.828], [3.989, 3.134, 20.182], [2.29, 4.374, 19.604], [3.926, 3.039, 22.306], [9.172, 8.142, 19.301], [5.339, 3.355, 17.945], [3.823, 7.033, 18.38], [2.176, 5.699, 23.41], [5.676, 4.454, 21.823], [3.926, 1.598, 23.832], [3.928, 9.657, 23.782], [4.052, 9.235, 16.225], [7.425, 1.6, 23.83], [9.174, 9.699, 21.821], [10.281, 7.926, 17.468], [5.631, 9.552, 19.644], [9.177, 4.448, 21.82], [0.426, 1.597, 23.836], [9.252, 6.108, 19.116], [10.336, 5.917, 17.135], [4.324, 7.06, 16.302], [9.176, 5.701, 23.404], [8.495, 6.059, 16.333], [0.427, 8.285, 22.304], [2.178, 4.447, 21.825], [5.352, 9.577, 14.478], [10.457, 9.959, 14.462], [1.16, 0.514, 18.806], [2.507, 8.905, 14.815], [1.147, 2.463, 15.94], [9.366, 9.154, 16.129], [3.24, 5.95, 14.115], [4.072, 0.717, 16.695], [5.323, 2.338, 14.912], [7.472, 0.581, 13.735], [2.402, 2.887, 18.231], [8.349, 5.452, 13.765], [3.866, 5.625, 19.885], [6.343, 6.009, 16.443], [1.983, 2.178, 12.35], [9.053, 1.421, 14.764], [7.841, 8.595, 14.794], [4.138, 9.563, 11.893]]}, "structure_after_r2SCAN": {"cell_angstrom": [10.5, 10.5, 29.0], "elements": "O O O O Si O O Si O Si O Si O O O O O Si Si O O Si Si Si O Si O O O Si O O O Si Si O O O Si O Si O O Si O Si O O Si O O O O O Si O O O O O O Si O Si Si O O O Si O O Si O O Hf O O O O O Hf O Hf Hf O O O Hf Hf O Hf Hf O O Hf Hf O O O O O O O O O Hf O O Hf Hf O O O O O O O Hf O O O Hf Hf Hf O Hf Hf O O O Hf O O O Hf O O O Hf O Hf O Hf O O O O O O In Ba O Ba O O Ba O In In In O Ba", "tags": "111010101100111010101010011111110101000001110000000000011001110011110001112212122212112122222111111122121221212212112121112111222212211221112122111111111111111111", "positions_angstrom": [[3.486, 5.332, 11.661], [7.649, 8.171, 9.671], [2.062, 0.149, 13.036], [5.884, 2.443, 5.436], [1.342, 9.4, 13.783], [0.564, 1.267, 5.351], [10.372, 2.132, 11.915], [8.22, 1.629, 8.236], [8.951, 5.98, 9.082], [4.271, 5.099, 10.329], [4.979, 0.571, 7.201], [3.121, 4.092, 7.618], [7.454, 6.421, 11.684], [0.516, 8.537, 9.93], [1.86, 3.539, 13.679], [8.508, 2.124, 5.196], [9.143, 8.536, 11.786], [9.2, 8.319, 5.813], [1.492, 7.767, 8.879], [8.0, 7.351, 5.207], [5.513, 0.994, 9.774], [5.835, 0.018, 8.454], [7.676, 7.92, 11.33], [1.862, 1.843, 8.713], [3.276, 1.653, 5.567], [4.456, 7.669, 8.997], [8.574, 2.042, 9.765], [3.347, 4.894, 8.988], [10.484, 6.323, 11.272], [0.651, 3.504, 14.802], [10.368, 4.003, 10.021], [1.044, 6.201, 8.91], [7.012, 6.582, 7.484], [10.325, 5.588, 9.815], [3.934, 6.487, 6.105], [2.97, 8.08, 9.568], [9.583, 1.3, 7.432], [5.411, 6.386, 5.411], [4.66, 1.943, 6.385], [0.157, 7.94, 5.164], [6.974, 6.236, 5.883], [1.192, 8.277, 12.534], [3.101, 1.967, 9.72], [10.028, 2.454, 10.398], [1.915, 0.639, 7.621], [9.534, 1.0, 5.829], [1.792, 3.168, 7.75], [2.84, 7.321, 5.246], [8.152, 7.243, 8.444], [7.395, 0.229, 8.048], [2.162, 9.77, 5.36], [4.149, 7.168, 7.547], [7.429, 4.682, 5.564], [3.195, 5.057, 6.33], [1.643, 8.293, 5.743], [6.637, 8.892, 12.197], [5.09, 6.524, 9.932], [9.048, 9.944, 5.562], [7.467, 2.858, 7.478], [9.643, 3.161, 14.258], [5.134, 3.662, 10.354], [6.838, 9.445, 13.804], [4.41, 3.12, 7.475], [1.981, 0.748, 5.976], [4.56, 2.15, 10.464], [0.609, 1.538, 9.615], [5.306, 9.06, 8.923], [4.097, 1.739, 11.973], [7.337, 3.072, 5.87], [9.196, 7.953, 7.416], [1.437, 8.235, 7.34], [0.081, 7.956, 11.403], [5.839, 4.766, 14.7], [0.378, 8.222, 20.015], [2.086, 0.177, 23.25], [0.334, 6.575, 23.674], [9.066, 1.892, 18.761], [2.09, 9.424, 21.666], [6.071, 0.636, 18.803], [5.587, 9.431, 21.662], [9.085, 0.178, 23.248], [5.587, 6.904, 21.863], [7.781, 0.819, 17.777], [5.586, 0.181, 23.246], [5.72, 5.85, 18.28], [9.641, 0.551, 16.546], [5.586, 1.654, 21.856], [4.041, 1.563, 18.307], [7.337, 8.018, 22.146], [7.337, 4.135, 23.619], [5.586, 5.43, 23.251], [0.338, 2.763, 22.148], [3.838, 4.134, 23.623], [0.441, 3.185, 20.047], [0.399, 1.857, 17.674], [2.064, 9.348, 19.45], [2.625, 8.492, 17.664], [1.838, 5.674, 18.121], [5.248, 8.595, 17.693], [0.625, 5.073, 15.306], [0.336, 4.133, 23.619], [9.087, 6.899, 21.853], [8.215, 9.333, 17.91], [7.34, 6.578, 23.673], [7.328, 1.658, 16.083], [7.337, 2.767, 22.145], [2.086, 6.896, 21.86], [7.234, 8.164, 20.03], [3.835, 8.015, 22.15], [9.124, 3.885, 19.51], [7.337, 9.385, 23.621], [0.335, 9.383, 23.617], [7.258, 3.381, 19.96], [2.086, 1.646, 21.858], [3.751, 0.024, 19.574], [3.866, 8.031, 19.952], [3.834, 6.576, 23.678], [5.468, 4.206, 19.452], [9.088, 1.649, 21.858], [10.114, 3.846, 17.668], [3.895, 2.888, 20.028], [2.196, 4.139, 19.468], [3.836, 2.767, 22.148], [9.084, 7.922, 19.199], [5.228, 3.104, 17.786], [3.73, 6.783, 18.247], [2.086, 5.427, 23.251], [5.586, 4.182, 21.664], [3.836, 1.326, 23.674], [3.838, 9.384, 23.623], [3.995, 9.052, 16.145], [7.335, 1.328, 23.672], [9.084, 9.427, 21.663], [10.223, 7.745, 17.38], [5.544, 9.319, 19.515], [9.087, 4.176, 21.662], [0.336, 1.324, 23.677], [9.183, 5.89, 18.999], [10.24, 5.736, 17.051], [4.258, 6.861, 16.18], [9.086, 5.429, 23.245], [8.407, 5.952, 16.214], [0.337, 8.012, 22.145], [2.089, 4.175, 21.667], [5.287, 9.443, 14.378], [10.407, 9.744, 14.396], [1.102, 0.3, 18.654], [2.483, 8.7, 14.697], [1.023, 2.305, 15.79], [9.286, 8.959, 16.042], [3.113, 5.844, 14.074], [3.969, 0.52, 16.562], [5.245, 2.247, 14.883], [7.409, 0.45, 13.62], [2.309, 2.682, 18.07], [8.231, 5.286, 13.673], [3.779, 5.373, 19.735], [6.28, 5.906, 16.318], [1.929, 2.041, 12.336], [8.966, 1.282, 14.69], [7.756, 8.459, 14.698], [4.066, 9.436, 11.946]]}, "run_times": ["melt and quench of 2 cells with the learned potential PET-MAD, 64 runs (162 atoms): 2,210 to 11,181 s each on 4 vCPUs (AMD EPYC, Intel Xeon).", "r²SCAN relaxation, 127 runs (162 atoms): 112 to 1,257 s each on 16 vCPUs (AMD EPYC, Intel Xeon).", "HSE06 single point, 4 runs (162 atoms): 539 to 985 s each on 16 vCPUs (AMD EPYC, Intel Xeon)."]}